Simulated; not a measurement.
{"formula": "AlSb", "space_group": "P4_2/mnm", "property": "Seebeck coefficient against doping and temperature", "of": {"carriers": "holes"}, "method": {"name": "Boltzmann equation at a constant relaxation time, on r²SCAN's bands with spin–orbit coupling and without rVV10", "program": "The DFT code and BoltzTraP2 26.3.1", "known_error": "In our tests on 18 doped crystals with gaps under 1 eV in r²SCAN, it missed 76 measured coefficients by 24 μV/K in the median, and nine in ten by under 100."}, "notes": ["BoltzTraP2 interpolated the bands from 168 k-points that symmetry leaves distinct, and misses further points near the edges by about 1 meV.", "Each mass is that of one parabolic band with as many holes and the same conductivity or Seebeck coefficient. Those are of the holes alone, and count the undoped crystal's own among them.", "The values without an axis are for grains of all orientations side by side.", "While one sign of carrier conducts, the coefficient depends on how the relaxation time changes with energy, and not on its length. The second set of values has scattering in proportion to the density of states, which in doped crystals missed measurements by more, nearly always falling short, and sometimes had the wrong sign.", "Doping only moves the Fermi level in the static crystal's bands, which is crude at 10²¹ per cm³. Phonon drag and polarons are left out, and whether the crystal can be so doped or so heated isn't calculated.", "The remaining notes are on the crystal's structure and ground state.", "Without spin–orbit coupling, a narrow gap in r²SCAN+rVV10 of a compound of Sb, Te, Hg or Tl can be too wide as well as too narrow.", "With spin–orbit coupling a gap in r²SCAN+rVV10 is usually too narrow, so it needn't be nearer the real one than the gap without."], "caution": "Some of these results are doubtful; see the notes after them.", "structure": {"cell": {"a": 7.489, "c": 4.374}, "sites": [["Al", "4f", 0.1721, 0.1721, 0], ["Sb", "4g", 0.1864, 0.8136, 0]], "relaxed_in": "r²SCAN+rVV10", "starting_structure": "a calculated one from the Alexandria database"}, "values": {"net_doping_per_cm3": [1e+18, 1e+19, 1e+20, 1e+21], "seebeck_coefficient_microvolt_per_K": {"300 K": [384, 206, 95, 30], "600 K": [520, 327, 163, 60], "900 K": [529, 396, 215, 88]}, "seebeck_coefficient_with_scattering_by_density_of_states_microvolt_per_K": {"300 K": [294, 121, 51, 6], "600 K": [420, 232, 98, 16], "900 K": [422, 303, 139, 30]}, "seebeck_coefficient_by_axis_microvolt_per_K": {"a": {"300 K": [376, 198, 91, 30], "600 K": [511, 319, 159, 60], "900 K": [529, 391, 212, 89]}, "c": {"300 K": [427, 244, 110, 28], "600 K": [551, 355, 175, 57], "900 K": [530, 412, 223, 86]}}, "conductivity_over_relaxation_time_1e18_per_ohm_m_s": {"300 K": [0.062, 0.57, 4.6, 40], "600 K": [0.05, 0.49, 4.6, 40], "900 K": [0.05, 0.46, 4.5, 39]}, "conductivity_over_relaxation_time_by_axis_1e18_per_ohm_m_s": {"a": {"300 K": [0.079, 0.7, 5.2, 44], "600 K": [0.059, 0.58, 5.1, 44], "900 K": [0.056, 0.52, 5.0, 43]}, "c": {"300 K": [0.03, 0.3, 3.4, 31], "600 K": [0.033, 0.33, 3.5, 31], "900 K": [0.036, 0.34, 3.5, 31]}}, "undoped_seebeck_coefficient_microvolt_per_K": {"600 K": -324, "900 K": -238}, "undoped_seebeck_coefficient_with_scattering_by_density_of_states_microvolt_per_K": {"600 K": -418, "900 K": -290}, "undoped_seebeck_coefficient_by_axis_microvolt_per_K": {"a": {"600 K": -299, "900 K": -203}, "c": {"600 K": -400, "900 K": -327}}, "undoped_conductivity_over_relaxation_time_1e18_per_ohm_m_s": {"600 K": 0.00056, "900 K": 0.021}, "undoped_conductivity_over_relaxation_time_by_axis_1e18_per_ohm_m_s": {"a": {"600 K": 0.00064, "900 K": 0.023}, "c": {"600 K": 0.0004, "900 K": 0.018}}, "undoped_carriers_of_each_sign_per_cm3": {"600 K": 3600000000000000.0, "900 K": 1.5e+17}, "fermi_level_below_the_valence_band_top_eV": {"300 K": [-0.05, 0.02, 0.13, 0.46], "600 K": [-0.17, -0.04, 0.11, 0.45], "900 K": [-0.31, -0.13, 0.07, 0.43]}, "conductivity_mass_in_electron_masses": {"300 K": [0.45, 0.5, 0.61, 0.71], "600 K": [0.56, 0.57, 0.62, 0.71], "900 K": [0.61, 0.61, 0.63, 0.72]}, "seebeck_mass_in_electron_masses": {"300 K": [0.43, 0.47, 0.73, 0.99], "600 K": [0.61, 0.63, 0.74, 1.0], "900 K": [0.72, 0.73, 0.79, 1.0]}, "highest_power_factor_over_relaxation_time_1e10_W_per_m_K2_s": {"300 K": 4.3, "600 K": 14, "900 K": 30}, "doping_at_that_power_factor_per_cm3": {"300 K": 1e+20, "600 K": 1e+21, "900 K": 1e+21}, "seebeck_coefficient_at_that_power_factor_microvolt_per_K": {"300 K": 82, "600 K": 60, "900 K": 88}, "with_a_coefficient_of_at_least_100_microvolt_per_K": {"highest_power_factor_over_relaxation_time_1e10_W_per_m_K2_s": {"300 K": 4.1, "600 K": 13, "900 K": 29}, "doping_at_that_power_factor_per_cm3": {"300 K": 9e+19, "600 K": 2e+20, "900 K": 7e+20}, "seebeck_coefficient_at_that_power_factor_microvolt_per_K": {"300 K": 101, "600 K": 116, "900 K": 100}}, "gap_of_these_bands_eV": 0.91}, "ground_state": {"method": "r²SCAN+rVV10", "program": "dft", "energy_above_hull_meV_per_atom": 84, "magnetic_order": "none"}, "notes_on_the_results": {"notes": ["The undoped crystal's own electrons and holes change the coefficient by 10 μV/K or more up to 10¹⁸ per cm³ at 900 K, and the second set's often at heavier doping and lower temperature too. Those values hang on the gap, and on giving electrons and holes the same relaxation time. r²SCAN usually makes a gap too narrow. HSE06 gives these bands a gap of 1.12 eV.", "The bands have a gap of 0.91 eV, against a gap of 1.10 eV without spin–orbit coupling.", "Within 0.3 eV of their top, the valence bands have maxima at Γ (one valley) and at Γ (one valley, 0.12 eV lower).", "The undoped values hang on the gap, and the coefficient above all on the assumption that electrons and holes have the same relaxation time. At 600 K they hold only for a perfect crystal, since a real one's defects can outnumber so few carriers. At 300 K the gap is too wide for the sums to give them.", "The highest power factor is sought among the dopings of 10¹⁷ to 10²¹ per cm³ that give the coefficient the carriers' own sign, and leave the Fermi level within 0.5 eV of the gap. At 600 and 900 K it is still rising at one of those limits. At 300, 600 and 900 K its coefficient is under 100 μV/K in size, so the carriers' own conduction of heat would leave a poor thermoelectric.", "The remaining notes are on the crystal's structure and ground state.", "The crystal lies 84 meV per atom above another structure of this formula, a measured one (COD 9008832) in space group F-43m."]}, "run_times": {"this_property": ["r²SCAN single point, 2 runs (8 atoms): 6 s (54 k-points) and 7 s (160 k-points) on 4 vCPUs (AMD EPYC).", "r²SCAN single point with band energies, 3 runs (8 atoms, 54 k-points): from 5 s (bands at 6 k-points) to 8 s (bands at 46 k-points) on 4 vCPUs (AMD EPYC), summing to 18 s.", "r²SCAN+SOC single point with band energies, 3 runs (8 atoms, 54 k-points): from 5 s (bands at 27 k-points) to 14 s (bands at 59 k-points) on 16 vCPUs, summing to 29 s.", "r²SCAN+SOC single point with band energies (8 atoms, 54 k-points, bands at 6 k-points): 22 s on 4 vCPUs (Intel Xeon).", "BoltzTraP2, band interpolation and Boltzmann transport (8 atoms, 8 bands, 168 irreducible k-points): 6 s on 4 vCPUs (AMD EPYC).", "BoltzTraP2, band interpolation and search for valleys (8 atoms, 8 bands, 168 irreducible k-points): 4 s on 4 vCPUs (AMD EPYC).", "Together these used 12 vCPU-minutes."]}}